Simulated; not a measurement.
{"formula": "Y4Ti3SnO14", "space_group": "R-3m", "property": "elastic stiffness", "method": {"name": "r²SCAN, from the stresses under strains of about 1% with the atoms relaxed, at 0 K", "program": "dft", "known_error": "In our tests of r²SCAN on semiconductors and insulators without moments, the bulk modulus was typically 6% from the measured one (167 crystals), and the shear modulus 4%, mostly too high (57)."}, "notes": ["The constants are the independent ones, in Voigt's notation, with x along a and y in the plane of a and b.", "The first three moduli are a polycrystal's, as Hill's means of Reuss's and Voigt's bounds, and they give the sound speeds and the Debye temperature. The hydrostatic bulk modulus is a single crystal's, in the limit of zero pressure. The minimum conductivity is Cahill's estimate of what vibrations alone would carry in the same solid fully disordered, at high temperature, and isn't the crystal's.", "An elastically stable crystal can still have unstable vibrations.", "The values leave out spin–orbit coupling.", "The remaining notes are on the crystal's structure and ground state.", "In a wide-gap oxide of Ti, V, Nb, Ta, Mo or W, the gap in r²SCAN is typically 0 to 15% below the measured edge of absorption, by our tests."], "structure": {"cell": {"a": 7.197, "c": 17.6}, "sites": [["Y", "3a", 0, 0, 0], ["Y", "9d", 0.5, 0, 0.5], ["Ti", "9e", 0.5, 0, 0], ["Sn", "3b", 0, 0, 0.5], ["O", "6c", 0, 0, 0.1241], ["O", "18h", 0.1353, 0.8647, 0.69], ["O", "18h", 0.1437, 0.8563, 0.4439]], "relaxed_in": "r²SCAN", "starting_structure": "a calculated one from the Materials Project"}, "values": {"bulk_modulus_GPa": 198, "shear_modulus_GPa": 108, "young_modulus_GPa": 274, "poisson_ratio": 0.27, "elastically_stable": true, "elastic_constants_GPa": {"C11": 352, "C12": 128, "C13": 133, "C33": 297, "C44": 114, "C14": -2.9}, "density_g_per_cm3": 5.31, "hydrostatic_bulk_modulus_GPa": 198, "bulk_modulus_bounds_GPa": [198, 199], "shear_modulus_bounds_GPa": [107, 109], "universal_anisotropy_index": 0.06, "bulk_over_shear_modulus": 1.84, "young_moduli_along_x_y_z_GPa": [276, 276, 224], "linear_compressibilities_along_x_y_z_per_TPa": [1.53, 1.53, 1.99], "longitudinal_sound_speed_km_per_s": 8.03, "transverse_sound_speed_km_per_s": 4.51, "mean_sound_speed_km_per_s": 5.02, "debye_temperature_K": 653, "minimum_lattice_thermal_conductivity_W_per_m_K": 1.8}, "ground_state": {"method": "r²SCAN", "program": "dft", "energy_above_hull_meV_per_atom": 10, "magnetic_order": "none"}, "run_times": {"this_property": ["r²SCAN relaxation in a fixed cell for the elastic constants, 4 runs (22 atoms, 4×4×4 k-mesh, 3 steps): 32 to 36 s each on 4 vCPUs, summing to 2.2 min."]}}